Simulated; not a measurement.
{"what": "The passage of one Sb atom through monolayer 1H-MoTe₂ with two Te vacancies, one in each face and as close as they can be.", "series": ["Metals through monolayer 1H-MoTe₂ with two Te vacancies, one in each face and as close as they can be (the metal changes)", "Sb through openings in monolayer 1H-MoTe₂ (the opening changes)", "Sb through sheets with two chalcogen vacancies, one in each face and as close as they can be (the sheet changes)"], "method": "Plane-wave PAW DFT in our DFT code, with a smooth cutoff about 450 eV, Gaussian smearing of 0.01 eV, a dipole correction and a search for lower electronic states at each minimum and top. Structures, and every value that names no other method, are from r²SCAN+rVV10 on Γ alone, at its own lattice constant. The values of HSE06+rVV10, rev-vdW-DF2, RPBE are single points at those structures, and not their own minima or saddles. HSE06's rVV10 has our DFT code's own fitted damping. RPBE has no dispersion. Each value under energies includes the change that r²SCAN+rVV10 gave on a Γ-centred 3×3 k-mesh. The periodic cell is neutral, with one guest, and the sheet free-standing, with no substrate, metal film or field. Energies are static, with no zero-point or thermal terms, and with collinear spin and no spin–orbit coupling.", "search": "The learned potential PET-MAD-S 1.6 proposed the structures: it dropped the atom on up to ten spots of each face (or of one, where they're alike) and put it at 16 random places in the sheet, all within 2.6 Å of the defect's middle, and relaxed 13 ways through, of which 1 had its minima relaxed in DFT. The minima and tops given here were then relaxed in r²SCAN+rVV10, with every atom free and the cell fixed, the tops by a climbing elastic band. The atom was also dropped into the widest channel in r²SCAN+rVV10 itself. The path is the lowest over all those hops, which may be joined through copies by symmetry. Hops that looked far lower than the highest weren't climbed. No path was tried on which the atom stays behind in place of one of the sheet's, so a lower route may exist. The landings and the path were chosen on the coarser k-mesh. In choosing the deepest minimum, two more within 0.15 eV of the lowest were also compared on the finer one.", "lab_check": "The barriers are unchecked, as we found no measured one for a metal's passage through a known opening. Against related measurements, mostly on supported sheets or bulk crystals, r²SCAN+rVV10 missed two of our marks. Taking a top under the free atom's energy plus 0.3 eV as passable, it gave 4 of 5 reported outcomes (3 of them inferred with DFT's help), but not the only one that was blocked, Au at bilayer silica. For K on graphene it gave a binding 46% (0.46 eV) stronger, and a height just over 7% lower, than those on graphite, against marks of 25% and 7%. It met our marks on 6 bond lengths in graphene's holes (1.2% off on average; 4 are EXAFS fits of N-doped carbon powders) and on adatoms' sites and magnetism (5 of 6 right, but not Co's site).", "known_errors": "The search can miss a lower path or minimum. A second one, with other random starts and twice the effort, moved 5 of 58 random cases' barriers by over 0.1 eV: one down by 0.4 eV (53%), and four up by 8 to 14%. Another learned potential led DFT to a barrier over 0.1 eV lower in 2 of 27 (by 4 to 5%), and to such a deeper minimum in 1 of 28 (by 7% of its binding). Cells about twice as large moved 10 barriers by 0.05 eV on average (1.5% of their mean, but 45% of the smallest), and their binding energies by up to 7%, though the cases that depend most on the k-mesh weren't among them. In 4 cases VASP, on the same structures, differed by up to 0.02 eV in the barrier (at most 8%) and up to 0.13 eV in the binding energy (29% of that one).", "definitions": "A minimum counts if the guest has pulled none of the sheet's atoms from its place and lies within 3.4 Å of the defect's axis, or else only where no other was found. A landing is the lowest such one that an atom dropped from that side relaxed into, which can lie within the sheet, or at which the proposed paths stopped at over 2.3 Å from the middle on that side, if the way from there has the same top. A barrier is the path's top over that landing, so it leaves out the energy to get away again afterwards. The binding energy is the free atom's and the empty sheet's, less that of the deepest minimum that counts, which needn't lie on the path. A height is over the sheet's middle plane, as that lies about the atom. The solid metal is rhombohedral Sb.", "empty_sheet": {"cell": "Mo21Te40", "unstrained_lattice_constant_A": 3.54, "faces_are_alike": true, "widest_straight_channel_radius_to_the_nuclei_A": 1.87, "cell_moment_muB": {"r²SCAN+rVV10": 0.0, "HSE06+rVV10": 0.0, "rev-vdW-DF2": 0.0, "RPBE": 0.0}, "highest_filled_and_lowest_empty_level_from_the_upper_vacuum_eV": {"r²SCAN+rVV10": [-5.1, -4.03], "HSE06+rVV10": [-5.35, -3.89]}, "about": "This is the lowest form that was found from starts near the plain cut. One whose atoms have hopped to other sites could be lower.", "largest_move_as_the_opening_relaxed_A": 0.45}, "free_atom_moment_muB": {"r²SCAN+rVV10": 3.0, "HSE06+rVV10": 3.0, "rev-vdW-DF2": 3.0, "RPBE": 3.0}, "outcome": "A negative barrier means that those single points put the top's structure under the landing's, so that they show no barrier at that structure. In r²SCAN+rVV10 the opening holds the atom 2.8 eV more tightly than the perfect sheet does, so getting away costs more than passing.", "energies": {"barrier_from_above_eV": {"r²SCAN+rVV10": 0.24, "HSE06+rVV10": -0.03, "rev-vdW-DF2": 0.41, "RPBE": 0.43}, "binding_energy_eV": {"r²SCAN+rVV10": 3.18, "HSE06+rVV10": 3.65, "rev-vdW-DF2": 3.26, "RPBE": 2.35}, "top_over_the_free_atom_eV": {"r²SCAN+rVV10": -2.94, "HSE06+rVV10": -3.69, "rev-vdW-DF2": -2.85, "RPBE": -1.92}, "deepest_minimum_over_the_solid_metal_eV": {"r²SCAN+rVV10": -0.39}, "top_over_the_solid_metal_eV": {"r²SCAN+rVV10": -0.15}, "deepest_minimum_over_an_adatom_on_the_perfect_sheet_eV": {"r²SCAN+rVV10": -2.77, "HSE06+rVV10": -3.16, "rev-vdW-DF2": -2.69, "RPBE": -2.37}, "top_over_an_adatom_on_the_perfect_sheet_eV": {"r²SCAN+rVV10": -2.53, "HSE06+rVV10": -3.19, "rev-vdW-DF2": -2.27, "RPBE": -1.94}}, "agreement": {"barrier_from_above": "The 4 functionals span 0.46 eV (192% of r²SCAN+rVV10's value), and differ in sign.", "binding_energy": "The 4 functionals span 1.30 eV (41% of r²SCAN+rVV10's value), and agree on the sign.", "top_over_the_free_atom": "The 4 functionals span 1.77 eV (60% of r²SCAN+rVV10's value), and agree on the sign."}, "landing_from_above": {"height_A": 2.12, "nearest_neighbours_A": {"Mo": [2.74, 2.74, 2.75]}, "guest_hirshfeld_moment_muB": 0.14, "guest_bader_charge_e": -0.09, "largest_move_of_a_sheet_atom_A": 0.26, "cell_moment_muB": {"r²SCAN+rVV10": 1.0, "HSE06+rVV10": 1.0, "rev-vdW-DF2": 1.0, "RPBE": 1.0}, "highest_filled_and_lowest_empty_level_from_the_upper_vacuum_eV": {"r²SCAN+rVV10": [-5.0, -4.77], "HSE06+rVV10": [-5.22, -4.75]}}, "top_of_the_path": {"height_A": 1.33, "nearest_neighbours_A": {"Mo": [2.62, 2.62, 2.67]}, "guest_hirshfeld_moment_muB": 0.12, "guest_bader_charge_e": -0.27, "sheet_bonds_opened": ["Mo–Mo from 2.76 to 3.87 Å", "Mo–Mo from 2.76 to 4.04 Å", "Mo–Mo from 2.76 to 4.04 Å"], "largest_move_of_a_sheet_atom_A": 0.81, "cell_moment_muB": {"r²SCAN+rVV10": 1.0, "HSE06+rVV10": 1.0, "rev-vdW-DF2": 1.0, "RPBE": 1.0}, "highest_filled_and_lowest_empty_level_from_the_upper_vacuum_eV": {"r²SCAN+rVV10": [-4.76, -4.37], "HSE06+rVV10": [-5.12, -4.36]}, "energy_of_bending_the_sheet_alone_eV": 2.35}, "path": {"about": "From above to below, in r²SCAN+rVV10, without the finer mesh. Energies count from the landing from above, and the images' include the smearing's entropy.", "steps": [{"minimum_eV": 0.0, "height_A": 2.12, "nearest_neighbours_A": {"Mo": [2.74, 2.74, 2.75]}}, {"hop": "climbed", "top_eV": 0.16, "images_height_A": [2.12, 2.09, 2.02, 1.93, 1.75], "images_eV": [0.0, 0.01, 0.06, 0.16, 0.1], "images_cell_moment_muB": [1.0, 1.0, 1.0, 1.0, 1.0]}, {"minimum_eV": 0.1, "height_A": 1.75, "nearest_neighbours_A": {"Mo": [2.69, 2.69, 2.69]}}, {"hop": "climbed", "top_eV": 0.26, "images_height_A": [1.75, 1.33, 0.74, 0.0, -0.84, -1.33, -1.75], "images_eV": [0.1, 0.26, 0.11, 0.25, 0.11, 0.26, 0.1], "images_cell_moment_muB": [1.0, 1.0, 1.0, 1.0, 1.0, 1.0, 1.0], "its_dips_relaxed": [{"minimum_eV": 0.11, "height_A": 0.8, "nearest_neighbours_A": {"Mo": [2.59, 2.6, 2.6]}}, {"minimum_eV": 0.11, "height_A": -0.81, "nearest_neighbours_A": {"Mo": [2.59, 2.6, 2.6]}}]}, {"minimum_eV": 0.1, "height_A": -1.75, "nearest_neighbours_A": {"Mo": [2.69, 2.69, 2.69]}}, {"hop": "a copy of another by symmetry", "top_eV": 0.16, "images_height_A": [-1.75, -1.93, -2.02, -2.09, -2.12], "images_eV": [0.1, 0.16, 0.06, 0.01, 0.0], "images_cell_moment_muB": [1.0, 1.0, 1.0, 1.0, 1.0]}, {"minimum_eV": 0.0, "height_A": -2.12, "nearest_neighbours_A": {"Mo": [2.74, 2.74, 2.75]}}], "crosses_this_far_from_the_axis_A": 0.0}, "structures": {"about": "Cartesian positions in Å, from r²SCAN+rVV10, of the guest and of 24 of the sheet's atoms about its way.", "cell": [[15.928, 3.065, 0.0], [-10.619, 12.261, 0.0], [0.0, 0.0, 18.0]], "empty": ["Mo -1.38 0.81 0.00", "Mo -3.51 4.02 0.00", "Te -1.70 2.90 1.77", "Te -1.70 2.90 -1.77", "Mo 3.48 -2.01 0.00", "Mo 1.39 0.79 0.00", "Te 3.36 0.02 1.77", "Te 3.36 0.02 -1.77", "Mo 0.00 4.02 0.00", "Te 1.70 2.88 1.77", "Te 1.70 2.88 -1.77", "Mo 5.24 1.03 0.00", "Mo 3.51 4.01 0.00", "Mo -1.73 -5.05 0.00", "Mo -3.48 -2.01 0.00", "Te -1.66 -2.92 1.77", "Te -1.66 -2.92 -1.77", "Mo -5.23 1.04 0.00", "Te -3.35 0.03 1.77", "Te -3.35 0.03 -1.77", "Mo 1.72 -5.05 0.00", "Mo -0.01 -1.60 0.00", "Te 1.65 -2.91 1.77", "Te 1.65 -2.91 -1.77"], "landing_from_above": ["Sb 0.00 -0.02 2.16", "Mo -1.48 0.92 0.05", "Mo -3.52 4.07 -0.02", "Te -1.75 3.00 1.79", "Te -1.70 2.96 -1.77", "Mo 3.48 -2.04 0.04", "Mo 1.49 0.91 0.06", "Te 3.43 0.03 1.78", "Te 3.37 -0.01 -1.75", "Mo 0.00 4.05 0.02", "Te 1.75 3.00 1.79", "Te 1.71 2.95 -1.76", "Mo 5.26 1.03 -0.01", "Mo 3.53 4.06 -0.02", "Mo -1.75 -5.09 0.00", "Mo -3.49 -2.04 0.03", "Te -1.72 -3.04 1.83", "Te -1.70 -2.96 -1.76", "Mo -5.25 1.03 -0.02", "Te -3.43 0.03 1.78", "Te -3.36 0.00 -1.75", "Mo 1.74 -5.09 -0.01", "Mo -0.01 -1.83 0.10", "Te 1.71 -3.04 1.82", "Te 1.68 -2.96 -1.75"], "top_of_the_path": ["Sb 0.00 -0.04 1.37", "Mo -1.93 1.15 0.06", "Mo -3.43 4.14 -0.01", "Te -1.79 3.09 1.89", "Te -1.74 3.04 -1.84", "Mo 3.41 -1.97 0.02", "Mo 1.93 1.15 0.06", "Te 3.57 0.02 1.86", "Te 3.49 0.00 -1.83", "Mo 0.00 3.93 0.02", "Te 1.79 3.09 1.89", "Te 1.75 3.04 -1.84", "Mo 5.31 0.92 -0.02", "Mo 3.44 4.14 -0.01", "Mo -1.90 -5.05 0.01", "Mo -3.41 -1.97 0.02", "Te -1.83 -3.11 1.93", "Te -1.75 -3.04 -1.84", "Mo -5.31 0.92 -0.02", "Te -3.57 0.01 1.86", "Te -3.49 0.01 -1.82", "Mo 1.89 -5.04 0.00", "Mo 0.00 -2.40 0.10", "Te 1.83 -3.11 1.93", "Te 1.75 -3.04 -1.84"]}, "run_times": ["relaxation with r²SCAN+rVV10 in our DFT code (3 atoms): 9 s on 8 vCPUs (AMD EPYC).", "starting structures, relaxed by the learned potential PET-MAD-S 1.6 (61 atoms): 36 s on 4 vCPUs (AMD EPYC).", "r²SCAN+rVV10 relaxations in our DFT code, with searches for lower electronic states, 20 runs (61 to 62 atoms): 117 to 774 s each on 16 vCPUs (AMD EPYC, AMD EPYC 9755).", "a search for resting places and paths, by the learned potential PET-MAD-S 1.6 (62 atoms): 1,046 s on 8 vCPUs (AMD EPYC).", "r²SCAN+rVV10 climbing elastic band in our DFT code, with a search for lower electronic states at its top, 2 runs (62 atoms): 1,889 to 2,604 s each on 16 vCPUs (AMD EPYC).", "single points in our DFT code, with searches for lower electronic states, by r²SCAN+rVV10, rev-vdW-DF2, RPBE, 6 runs (1 to 62 atoms): 48 to 4,750 s each on 16 vCPUs (AMD EPYC, AMD EPYC 9755, Intel Xeon).", "HSE06+rVV10 single point in our DFT code, started from r²SCAN+rVV10's, with searches for lower electronic states, 2 runs (62 atoms): 90 to 112 s each on one H100.", "single points in our DFT code, with searches for lower electronic states, by r²SCAN+rVV10 (61 atoms): 625 s on 16 vCPUs (Intel Xeon).", "HSE06+rVV10 single point in our DFT code, started from r²SCAN+rVV10's, with searches for lower electronic states, 2 runs (1 to 61 atoms): 15 to 58 s each on one H200.", "r²SCAN+rVV10 relaxation of the solid metal in our DFT code (2 atoms): 16 s on 8 vCPUs (AMD EPYC)."]}